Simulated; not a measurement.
{"material": "SrHf₀.₇₅Ti₀.₂₅O₃/KTa₀.₂₅Nb₀.₇₅O₃ on KTa₀.₅Nb₀.₅O₃(001)", "family": "junctions of perovskite oxides", "design": {"substrate": "KTa0.5Nb0.5O3", "face": "001", "first": "SrHf0.75Ti0.25O3", "second": "KTa0.25Nb0.75O3"}, "junction": "SrHf₀.₇₅Ti₀.₂₅O₃/KTa₀.₂₅Nb₀.₇₅O₃ on KTa₀.₅Nb₀.₅O₃(001)", "structure": "perovskite", "substrate": "KTa₀.₅Nb₀.₅O₃", "face": "(001)", "method": {"program": "dft", "version": "0.2.0 for most permittivities and relaxations of superlattices", "settings": "PAW at 520 eV. Each layer is relaxed in r²SCAN as a strained bulk crystal. Its band edges are those of a dielectric-dependent hybrid, which is PBE0 with its share of exact exchange set once to the inverse of the layer's electronic permittivity in r²SCAN. r²SCAN adds the shifts from a finer k-mesh and from spin–orbit coupling. The potentials at the atoms of an r²SCAN superlattice line up the two layers, whose middles are held while the interfaces relax, and the barriers are the mean of its two interfaces'."}, "check_against_measurements": {"summary": "The barrier for holes was compared with five measured junctions (Schafranek et al., 2011; Treske et al., 2015; Baniecki et al., 2017; Kim et al., 2019; Hoffmann et al., 2026), which are too few for a verdict. Two of the five are photoemission values that their authors think 0.3 and 0.4 eV too small, and two more junctions were left out since laboratories disagree. Its mean error was 0.58 eV in a value, more than the measured values' mean size of 0.34 eV, and 0.43 eV in a change between two junctions, which beats predicting no change (0.73 eV) only through one of the five. Two barriers calculated as 1.1 eV were measured as 0.16 and 0.30 eV, and one calculated as −0.54 eV as 0.15 eV. HSE06, which hadn't been chosen beforehand, did better on the same five, with 0.37 eV in a value and 0.16 eV in a change. The barrier for electrons did worse than predicting no change, with a mean error of 1.2 eV on six junctions, whose values were derived from valence offsets and gaps, or from tunnelling fits that their authors call underestimates (Kim et al., 2017 and 2019; Cho et al., 2021). Alloys and the gaps are unchecked.", "properties": {"barrier for holes": {"bar": "missed, with too few cases, an error in a change of 0.43 eV, against a bar of 0.35 and 0.73 for predicting no change, and an error in a value of 0.58 eV, against a bar of 0.17", "least_change_taken_as_resolved": "0.75 eV"}}, "failed": {"barrier for electrons": "an error in a change of 0.83 eV, against a bar of 0.13 and 0.27 for predicting no change"}}, "warnings": "An alloy is one small ordered cell, the interfaces are undoped, and the atoms don't vibrate. Whether a layer could be grown, or would relax its strain, separate or take another structure, is untested. Each bulk layer keeps a centre of inversion, so a ferroelectric is calculated unpolarised. The superlattice's free planes can polarise. In five junctions with a titanate, barring their moves in the plane changed the r²SCAN line-up by up to 0.05 eV. Relaxed in the DFT code's r²SCAN, eleven alloys' lattice constants lay from 0.1% below to 0.8% above the interpolated ones, so an alloy's strains can be out by that much. Two B cations in equal amounts are in rock-salt order, whose gap may be far from a random alloy's. The layers share an AO plane at one interface and a BO₂ plane at the other, and the barriers are the mean of the two. Those planes leave no charge even where the cations' valences differ, so any electron gas is left out.", "definitions": "The barrier for electrons is the second layer's conduction edge less the first's, and that for holes is the first's valence edge less the second's. Of the four methods, the last is the result, and the only one that the check against measurements speaks of. The substrate only sets the lattice in the plane. Strain is positive under tension, against a lattice that in an alloy is interpolated linearly between calculated ones.", "barriers_from_the_first_layer_into_the_second_eV": {"r²SCAN": {"electrons": -1.323, "holes": 0.03}, "HSE06": {"electrons": -1.575, "holes": 0.009}, "dielectric-dependent hybrid": {"electrons": -1.669, "holes": -0.26}, "that hybrid with spin–orbit coupling": {"electrons": -1.685, "holes": -0.211}}, "calculated_alignment": "straddling (type I)", "layers": [{"material": "SrHf₀.₇₅Ti₀.₂₅O₃", "is_an_ordered_model_of_an_alloy": true, "strains_along_the_cell_vectors_in_the_plane_percent": [-1.21, -1.21], "principal_strains_in_the_plane_percent": [-1.21, -1.21], "strain_along_the_growth_percent": 1.46, "mean_bonds_A": {"Hf–O": 2.066, "Ti–O": 1.974}, "mean_B_O_B_angles_degrees": {"in the plane": 158.6, "across the plane": 169.8}, "electronic_permittivity_r2scan": 4.42, "share_of_exact_exchange": 0.226, "orbitals_of_the_edges_r2scan": {"valence": {"O 2p": 0.98, "Hf 5p": 0.009, "Hf 4f": 0.009}, "conduction": {"O 2p": 0.021, "Hf 5d": 0.212, "Ti 3d": 0.764}}, "gap_eV": {"r²SCAN": 3.287, "HSE06": 4.448, "dielectric-dependent hybrid": 4.973, "that hybrid with spin–orbit coupling": 4.915}, "structure_before_relaxing_A": {"symbols": ["O", "O", "O", "O", "O", "O", "O", "O", "O", "O", "O", "O", "Hf", "Hf", "Hf", "Ti", "Sr", "Sr", "Sr", "Sr"], "cell": [[5.647, 0.0, 0.0], [0.0, 5.647, 0.0], [0.0, 0.0, 8.142115]], "positions": [[1.270575, 1.552925, -0.203569], [4.094075, 1.270575, 0.203569], [1.552925, 4.376425, -0.203569], [4.376425, 4.094075, 0.203569], [0.282327, 0.0, 2.035529], [2.541173, 2.8235, 2.035529], [1.552925, 1.270575, 4.274627], [4.376425, 1.552925, 3.867488], [1.270575, 4.094075, 4.274627], [4.094075, 4.376425, 3.867488], [-0.282327, 0.0, 6.106586], [3.105827, 2.8235, 6.106586], [0.0, 0.0, 0.0], [2.8235, 2.8235, 0.0], [0.0, 0.0, 4.071058], [2.8235, 2.8235, 4.071058], [2.8235, 0.0, 2.035529], [0.0, 2.8235, 2.035529], [2.8235, 0.0, 6.106586], [0.0, 2.8235, 6.106586]]}, "structure_after_relaxing_A": {"symbols": ["O", "O", "O", "O", "O", "O", "O", "O", "O", "O", "O", "O", "Hf", "Hf", "Hf", "Ti", "Sr", "Sr", "Sr", "Sr"], "cell": [[5.647, 0.0, 0.0], [0.0, 5.647, 0.0], [0.014597, -0.02509, 8.200717]], "positions": [[1.099224, 1.716028, 8.032439], [3.898688, 1.077458, 0.004843], [1.762909, 4.544452, 8.195874], [4.562373, 3.905882, 0.168278], [0.13674, 0.130853, 2.058706], [2.699663, 2.70009, 2.108918], [1.631141, 1.264498, 4.265635], [4.381641, 1.616412, 4.094152], [1.279956, 4.005498, 4.106564], [4.030456, 4.357412, 3.935082], [5.524857, -0.155943, 6.142011], [2.961934, 2.92182, 6.091799], [0.0, -0.0, 0.0], [2.8235, 2.8235, 0.0], [0.007298, -0.012545, 4.100358], [2.830798, 2.810955, 4.100358], [2.815163, 0.008404, 2.095282], [0.024799, 2.796708, 2.119967], [2.846434, -0.033494, 6.105435], [-0.010202, 2.825202, 6.08075]]}}, {"material": "KTa₀.₂₅Nb₀.₇₅O₃", "is_an_ordered_model_of_an_alloy": true, "strains_along_the_cell_vectors_in_the_plane_percent": [-0.04, -0.04], "principal_strains_in_the_plane_percent": [-0.04, -0.04], "strain_along_the_growth_percent": 0.02, "mean_bonds_A": {"Ta–O": 1.995, "Nb–O": 1.997}, "mean_B_O_B_angles_degrees": {"in the plane": 180.0, "across the plane": 180.0}, "electronic_permittivity_r2scan": 5.52, "share_of_exact_exchange": 0.181, "orbitals_of_the_edges_r2scan": {"valence": {"O 2p": 1.0}, "conduction": {"Ta 5d": 0.015, "Nb 4d": 0.985}}, "gap_eV": {"r²SCAN": 1.994, "HSE06": 2.882, "dielectric-dependent hybrid": 3.044, "that hybrid with spin–orbit coupling": 3.02}, "structure_before_relaxing_A": {"symbols": ["O", "O", "O", "O", "O", "O", "O", "O", "O", "O", "O", "O", "Ta", "Nb", "Nb", "Nb", "K", "K", "K", "K"], "cell": [[5.647, 0.0, 0.0], [0.0, 5.647, 0.0], [0.0, 0.0, 7.990698]], "positions": [[1.270575, 1.552925, -0.199765], [4.094075, 1.270575, 0.199765], [1.552925, 4.376425, -0.199765], [4.376425, 4.094075, 0.199765], [0.282354, 0.0, 1.997674], [2.541146, 2.8235, 1.997674], [1.270575, 1.552925, 4.195114], [4.094075, 1.270575, 3.795584], [1.552925, 4.376425, 4.195114], [4.376425, 4.094075, 3.795584], [-0.282354, 0.0, 5.993023], [3.105854, 2.8235, 5.993023], [0.0, 0.0, 0.0], [2.8235, 2.8235, 0.0], [0.0, 0.0, 3.995349], [2.8235, 2.8235, 3.995349], [2.8235, 0.0, 1.997674], [0.0, 2.8235, 1.997674], [2.8235, 0.0, 5.993023], [0.0, 2.8235, 5.993023]]}, "structure_after_relaxing_A": {"symbols": ["O", "O", "O", "O", "O", "O", "O", "O", "O", "O", "O", "O", "Ta", "Nb", "Nb", "Nb", "K", "K", "K", "K"], "cell": [[5.647, 0.0, 0.0], [0.0, 5.647, 0.0], [-2e-06, -2.2e-05, 7.990569]], "positions": [[1.410544, 1.410583, 7.990489], [4.236395, 1.410543, 8.8e-05], [1.410603, 4.236435, 7.990481], [4.236454, 4.236395, 8e-05], [0.000119, 1.7e-05, 1.996054], [2.823397, 2.823522, 1.997581], [1.411636, 1.411662, 3.995379], [4.235335, 1.411618, 3.995187], [1.411663, 4.23536, 3.995382], [4.235362, 4.235316, 3.99519], [5.646879, -3.9e-05, 5.994515], [2.823601, 2.823457, 5.992987], [0.0, 0.0, 0.0], [2.8235, 2.8235, 0.0], [-1e-06, -1.1e-05, 3.995284], [2.823499, 2.823489, 3.995284], [2.823494, 2.3e-05, 2.000939], [1.9e-05, 2.823524, 2.000938], [2.823504, -4.5e-05, 5.98963], [-2.1e-05, 2.823455, 5.989631]]}}], "superlattice": {"thicknesses_A": {"KTa₀.₂₅Nb₀.₇₅O₃": 22.0, "SrHf₀.₇₅Ti₀.₂₅O₃": 26.7}, "atoms_held": [1, 3, 6, 8, 11, 14, 17, 20, 23, 26, 29, 31, 34, 36, 39, 42, 45, 48, 51, 53, 56, 59, 63, 66, 70, 73, 76, 79, 82, 85, 89, 92, 95, 98, 102, 105, 108, 111, 115, 118], "structure_before_relaxing_A": {"symbols": ["O", "O", "O", "O", "O", "O", "O", "O", "O", "O", "O", "O", "O", "O", "O", "O", "O", "O", "O", "O", "O", "O", "O", "O", "O", "O", "O", "O", "O", "O", "O", "O", "O", "Ta", "Ta", "Ta", "Nb", "Nb", "Nb", "Nb", "Nb", "Nb", "Nb", "Nb", "K", "K", "K", "K", "K", "K", "K", "K", "K", "K", "K", "O", "O", "O", "O", "O", "O", "O", "O", "O", "O", "O", "O", "O", "O", "O", "O", "O", "O", "O", "O", "O", "O", "O", "O", "O", "O", "O", "O", "O", "O", "O", "O", "O", "O", "O", "O", "O", "O", "O", "Hf", "Hf", "Hf", "Hf", "Hf", "Hf", "Hf", "Hf", "Hf", "Hf", "Ti", "Ti", "Ti", "Sr", "Sr", "Sr", "Sr", "Sr", "Sr", "Sr", "Sr", "Sr", "Sr", "Sr", "Sr", "Sr"], "cell": [[5.647, 0.0, 0.0], [0.0, 5.647, 0.0], [0.047435, -0.081603, 48.626395]], "positions": [[1.457981, 1.329002, 48.626315], [1.410544, 1.410583, 7.990489], [1.410542, 1.410561, 15.981058], [4.236393, 1.410521, 7.990657], [4.236391, 1.410499, 15.981226], [1.45804, 4.154854, 48.626307], [1.410603, 4.236435, 7.990481], [1.410601, 4.236413, 15.98105], [4.236452, 4.236373, 7.990649], [4.23645, 4.236351, 15.981218], [5.647119, 1.7e-05, 1.996054], [5.647117, -5e-06, 9.986623], [5.647115, -2.7e-05, 17.977192], [2.823397, 2.823522, 1.997581], [2.823395, 2.8235, 9.98815], [2.823393, 2.823478, 17.978719], [1.411636, 1.411662, 3.995379], [1.411634, 1.41164, 11.985948], [1.411632, 1.411618, 19.976517], [4.235335, 1.411618, 3.995187], [4.235333, 1.411596, 11.985756], [4.235331, 1.411574, 19.976325], [1.411663, 4.23536, 3.995382], [1.411661, 4.235338, 11.985951], [1.411659, 4.235316, 19.97652], [4.235362, 4.235316, 3.99519], [4.23536, 4.235294, 11.985759], [4.235358, 4.235272, 19.976328], [5.646879, -3.9e-05, 5.994515], [5.646877, -6.1e-05, 13.985084], [2.823601, 2.823457, 5.992987], [2.823599, 2.823435, 13.983556], [2.823597, 2.823413, 21.974125], [-0.0, -0.0, 0.0], [5.646998, -2.2e-05, 7.990569], [5.646996, -4.4e-05, 15.981138], [2.823498, 2.823478, 7.990569], [2.823496, 2.823456, 15.981138], [5.646999, -1.1e-05, 3.995284], [5.646997, -3.3e-05, 11.985853], [5.646995, -5.5e-05, 19.976422], [2.823499, 2.823489, 3.995284], [2.823497, 2.823467, 11.985853], [2.823495, 2.823445, 19.976422], [2.823494, 2.3e-05, 2.000939], [2.823492, 1e-06, 9.991508], [2.82349, -2.1e-05, 17.982077], [5.647019, 2.823524, 2.000938], [5.647017, 2.823502, 9.991507], [5.647015, 2.82348, 17.982076], [2.823504, -4.5e-05, 5.98963], [2.823502, -6.7e-05, 13.980199], [5.646979, 2.823455, 5.989631], [5.646977, 2.823433, 13.9802], [5.646975, 2.823411, 21.970769], [1.088271, 1.734785, 23.855966], [1.102868, 1.709695, 32.056683], [1.117465, 1.684605, 40.2574], [3.902332, 1.071125, 24.029087], [3.916929, 1.046035, 32.229804], [3.931526, 1.020945, 40.430521], [3.898688, 1.077458, 0.004843], [1.751956, 4.563209, 24.019401], [1.766553, 4.538119, 32.220118], [1.78115, 4.513029, 40.420835], [4.566017, 3.899549, 24.192522], [4.580614, 3.874459, 32.393239], [4.595211, 3.849369, 40.593956], [4.562373, 3.905882, 0.168278], [0.140384, 0.12452, 26.08295], [0.154981, 0.09943, 34.283667], [0.169578, 0.07434, 42.484384], [2.703307, 2.693757, 26.133162], [2.717904, 2.668667, 34.333879], [2.732501, 2.643577, 42.534596], [1.634785, 1.258165, 28.289879], [1.649382, 1.233075, 36.490596], [1.663979, 1.207985, 44.691313], [4.385285, 1.610079, 28.118396], [4.399882, 1.584989, 36.319113], [4.414479, 1.559899, 44.51983], [1.2836, 3.999165, 28.130808], [1.298197, 3.974075, 36.331525], [1.312794, 3.948985, 44.532242], [4.0341, 4.351079, 27.959326], [4.048697, 4.325989, 36.160043], [4.063294, 4.300899, 44.36076], [5.513904, 5.509814, 21.965538], [5.528501, 5.484724, 30.166255], [5.543098, 5.459634, 38.366972], [5.557695, 5.434544, 46.567689], [2.965578, 2.915487, 30.116043], [2.980175, 2.890397, 38.31676], [2.994772, 2.865307, 46.517477], [5.650644, -0.006333, 24.024244], [5.665241, -0.031423, 32.224961], [5.679838, -0.056513, 40.425678], [2.827144, 2.817167, 24.024244], [2.841741, 2.792077, 32.224961], [2.856338, 2.766987, 40.425678], [2.8235, 2.8235, 0.0], [5.657942, -0.018878, 28.124602], [5.672539, -0.043968, 36.325319], [5.687136, -0.069058, 44.526036], [2.834442, 2.804622, 28.124602], [2.849039, 2.779532, 36.325319], [2.863636, 2.754442, 44.526036], [2.818807, 0.002071, 26.119526], [2.833404, -0.023019, 34.320243], [2.848001, -0.048109, 42.52096], [0.028443, 2.790375, 26.144211], [0.04304, 2.765285, 34.344928], [0.057637, 2.740195, 42.545645], [2.835481, -0.014737, 21.928962], [2.850078, -0.039827, 30.129679], [2.864675, 5.582083, 38.330396], [2.879272, 5.556993, 46.531113], [5.640442, 2.818869, 30.104994], [5.655039, 2.793779, 38.305711], [5.669636, 2.768689, 46.506428]]}, "structure_after_relaxing_A": {"symbols": ["O", "O", "O", "O", "O", "O", "O", "O", "O", "O", "O", "O", "O", "O", "O", "O", "O", "O", "O", "O", "O", "O", "O", "O", "O", "O", "O", "O", "O", "O", "O", "O", "O", "Ta", "Ta", "Ta", "Nb", "Nb", "Nb", "Nb", "Nb", "Nb", "Nb", "Nb", "K", "K", "K", "K", "K", "K", "K", "K", "K", "K", "K", "O", "O", "O", "O", "O", "O", "O", "O", "O", "O", "O", "O", "O", "O", "O", "O", "O", "O", "O", "O", "O", "O", "O", "O", "O", "O", "O", "O", "O", "O", "O", "O", "O", "O", "O", "O", "O", "O", "O", "Hf", "Hf", "Hf", "Hf", "Hf", "Hf", "Hf", "Hf", "Hf", "Hf", "Ti", "Ti", "Ti", "Sr", "Sr", "Sr", "Sr", "Sr", "Sr", "Sr", "Sr", "Sr", "Sr", "Sr", "Sr", "Sr"], "cell": [[5.647, 0.0, 0.0], [0.0, 5.647, 0.0], [0.047435, -0.081603, 48.626395]], "positions": [[1.29203, 1.43044, 48.397945], [1.410544, 1.410583, 7.990489], [1.404345, 1.416084, 15.972568], [4.236393, 1.410521, 7.990657], [4.236234, 1.41484, 15.978242], [1.568819, 4.330653, 48.467611], [1.410603, 4.236435, 7.990481], [1.408987, 4.241881, 15.974336], [4.236452, 4.236373, 7.990649], [4.233329, 4.241788, 15.981623], [5.656729, 0.026201, 1.962547], [5.647117, -5e-06, 9.986623], [5.656412, -0.004247, 17.967472], [2.783165, 2.807134, 2.035092], [2.823395, 2.8235, 9.98815], [2.810518, 2.809218, 17.96782], [1.376679, 1.404193, 4.009692], [1.411634, 1.41164, 11.985948], [1.453422, 1.347217, 20.016504], [4.210458, 1.40959, 3.996715], [4.235333, 1.411596, 11.985756], [4.229199, 1.387163, 19.964873], [1.369888, 4.239611, 3.995012], [1.411661, 4.235338, 11.985951], [1.409998, 4.2149, 19.993831], [4.205239, 4.242772, 3.983423], [4.23536, 4.235294, 11.985759], [4.200306, 4.249866, 19.965973], [5.634444, -0.00244, 5.993476], [5.646877, -6.1e-05, 13.985084], [2.810907, 2.826769, 6.003247], [2.823599, 2.823435, 13.983556], [2.86341, 2.801231, 21.921188], [-0.002575, -0.004285, 0.001719], [5.646998, -2.2e-05, 7.990569], [5.653375, 0.00057, 15.970485], [2.823498, 2.823478, 7.990569], [2.828358, 2.823059, 15.981858], [5.764943, 0.002247, 4.017486], [5.646997, -3.3e-05, 11.985853], [5.641768, 0.106574, 19.96377], [2.945353, 2.822412, 3.973275], [2.823497, 2.823467, 11.985853], [2.822202, 2.933464, 19.98585], [2.856464, -0.006604, 1.999453], [2.823492, 1e-06, 9.991508], [2.823231, 0.025311, 17.94684], [5.679785, 2.824371, 2.000285], [5.647017, 2.823502, 9.991507], [5.64645, 2.851543, 17.962624], [2.851125, -0.000243, 6.001394], [2.823502, -6.7e-05, 13.980199], [5.673533, 2.824538, 6.002119], [5.646977, 2.823433, 13.9802], [5.645948, 2.86209, 22.007163], [1.142805, 1.688939, 24.063705], [1.102868, 1.709695, 32.056683], [1.119453, 1.681911, 40.270328], [3.929309, 1.097856, 24.027827], [3.916929, 1.046035, 32.229804], [3.930906, 1.018449, 40.429093], [4.126928, 1.240739, -0.159563], [1.748234, 4.557236, 23.967206], [1.766553, 4.538119, 32.220118], [1.782709, 4.512847, 40.421815], [4.511034, 3.967609, 24.252536], [4.580614, 3.874459, 32.393239], [4.60219, 3.841857, 40.576787], [4.415817, 4.118095, -0.085308], [0.127111, 0.056225, 26.095247], [0.154981, 0.09943, 34.283667], [0.1423, 0.054327, 42.485781], [2.732538, 2.741474, 26.163404], [2.717904, 2.668667, 34.333879], [2.755906, 2.667005, 42.529686], [1.640017, 1.254577, 28.276604], [1.649382, 1.233075, 36.490596], [1.691461, 1.177809, 44.637258], [4.393592, 1.619488, 28.11868], [4.399882, 1.584989, 36.319113], [4.436807, 1.579252, 44.521449], [1.273697, 3.989456, 28.160972], [1.298197, 3.974075, 36.331525], [1.287364, 3.926566, 44.525612], [4.01566, 4.37047, 28.006406], [4.048697, 4.325989, 36.160043], [4.043574, 4.323249, 44.40838], [5.596678, 5.613555, 21.907988], [5.534499, 5.495217, 30.17342], [5.543098, 5.459634, 38.366972], [5.613626, 5.501927, 46.580851], [2.965834, 2.900586, 30.12556], [2.980175, 2.890397, 38.31676], [2.933154, 2.830465, 46.484668], [5.658461, 0.000249, 24.040012], [5.665241, -0.031423, 32.224961], [5.678833, -0.060127, 40.423923], [2.826684, 2.826503, 24.094343], [2.841741, 2.792077, 32.224961], [2.859996, 2.767395, 40.419113], [2.825344, 2.823664, -0.051174], [5.658165, -0.015453, 28.132736], [5.672539, -0.043968, 36.325319], [5.688648, -0.074178, 44.527108], [2.83603, 2.818173, 28.148948], [2.849039, 2.779532, 36.325319], [2.861599, 2.744245, 44.513616], [2.822046, 0.007431, 26.112661], [2.833404, -0.023019, 34.320243], [2.850748, -0.054623, 42.520175], [0.023963, 2.799075, 26.160772], [0.04304, 2.765285, 34.344928], [0.059282, 2.734344, 42.536594], [2.818044, 0.076678, 21.997636], [2.848379, -0.033351, 30.129207], [2.864675, 5.582083, 38.330396], [2.879954, 5.547692, 46.522211], [5.637664, 2.82093, 30.112513], [5.655039, 2.793779, 38.305711], [5.685625, 2.749137, 46.518667]]}}, "run_times": ["r²SCAN relaxation of a strained layer in the DFT code, 4 runs (20 atoms): 57 to 131 s each on 16 vCPUs (AMD EPYC, Intel Xeon).", "r²SCAN bands and permittivity of a strained layer in the DFT code, 2 runs (20 atoms): 160 to 366 s each on 16 vCPUs (Intel Xeon).", "r²SCAN, HSE06, dielectric-dependent hybrid and spin–orbit levels of a strained layer in the DFT code, 2 runs (20 atoms): 304 to 342 s each on 16 vCPUs (Intel Xeon).", "r²SCAN relaxation of the superlattice (120 atoms): 483 s on 16 vCPUs (Intel Xeon)."]}